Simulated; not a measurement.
{"material": "amorphous Ge₃₀Se₅₃S₁₇", "family": "infrared chalcogenide glasses", "design": {"base": "Se", "second": "Ge", "second_percent": 30, "third": "S", "third_percent": 17, "fourth": null, "fourth_percent": 0}, "nominal_atomic_percent": {"Ge": 30.0, "S": 17.0, "Se": 53.0}, "method": "One cell of this glass, which learned potentials quenched from the melt and DFT then relaxed. One cell's values scatter about the glass's. The melts were cooled under a load, which was chosen to bring six trial glasses near their measured densities. So fast a quench leaves more disorder than a real glass has, and the composition may really crystallise or unmix. VASP then calculated the cells in r²SCAN+rVV10 at one k-point, without spin. A cell counts as relaxed if no force is over 0.15 eV/Å. A learned potential proposes how the ions follow a strain or a field, and directions in which it slides are pinned. That can leave one cell's modulus a fifth too high. The moduli are Voigt's averages, an upper bound. Neighbours are counted within 0.4 Å of the sum of their covalent radii but not across four-membered rings, and their means are over the atoms. The mean bond length averages each kind of bond's median. The formation energy is from the elements' crystals and molecules, whose runs had their own cutoff and k-meshes, with no correction. The electrons' responses are plain r²SCAN's. The spectrum is of independent electrons on a finer mesh, with the empty bands raised by HSE06's shift. Tauc's line is fitted where α is 100,000 to 400,000 per cm. The index is at 1550 nm, from that spectrum alone. The index leaves out the defects' absorption, below the Tauc gap or under 0.25 eV in r²SCAN. A nearly gapless cell's index can be a fifth from the others'.", "check_against_measurements": {"summary": "Against measurements on chalcogenide films and glasses, this method's mean error, and its root-mean-square error in a change, were: density 3% low and 4% (32 cases, and 1 with no value); Young's modulus 14% low and 20% (32 cases); index 7% high and 11% (18 cases); dielectric constant κ 4% high and 24% (8 cases, and 2 with no value); Tauc gap 22% low and 29% (27 cases). Over amorphous materials of all sorts, they were 1% high and 2% for 50 bond lengths, and 1% high and 13% for 53 coordination numbers. Between like materials the Tauc gap did no better than predicting no change. There were too few cases to judge dielectric constant κ. No formation energy or thermal conductivity was compared.", "properties": {"density": {"bar": "met", "least_change_taken_as_resolved": "10%"}, "Young's modulus": {"bar": "missed, with an error in a change of 20%, against a bar of 13% and 44% for predicting no change", "least_change_taken_as_resolved": "22%"}, "refractive index": {"bar": "missed, with an error in a change of 11%, against a bar of 3.5% and 22% for predicting no change", "least_change_taken_as_resolved": "13%"}, "mean bond length": {"bar": "missed, with an error in a change of 2.7% among films, against a bar of 2% and 22% for predicting no change", "least_change_taken_as_resolved": "4%"}, "mean coordination number": {"bar": "missed, with an error in a change of 13% (15% among films), against a bar of 10% and 69% for predicting no change", "least_change_taken_as_resolved": "17%"}}, "failed": {"Tauc gap, between like materials": "an error in a change of 29%, against a bar of 9% and 24% for predicting no change"}}, "atoms_in_the_cell": {"Ge": 30, "S": 17, "Se": 53}, "density_g_per_cm3": 3.872, "youngs_modulus_gpa": 15.182, "mean_coordination": 2.6, "mean_bond_length_angstrom": 2.344, "formation_energy_ev_per_atom": -0.19, "static_dielectric_constant": 7.864, "refractive_index": 2.41, "tauc_gap_ev": 1.7, "bulk_modulus_gpa": 12.652, "shear_modulus_gpa": 5.839, "electronic_dielectric_constant": 5.698, "hse06_gap_between_levels_at_gamma_ev": 1.33, "failures": [], "structure_from_the_learned_potential": {"cubic_cell_side_angstrom": 14.356, "positions_angstrom": {"Ge": [[11.09, 11.183, 6.802], [12.613, 13.052, 4.181], [5.518, 13.069, 12.185], [13.118, 0.881, 10.352], [6.002, 11.96, 2.519], [5.942, 9.044, 5.314], [9.895, 9.477, 9.659], [9.249, 2.585, 1.54], [13.286, 10.992, 1.315], [1.03, 5.686, 0.119], [7.062, 5.946, 6.075], [8.08, 5.616, 2.803], [8.847, 12.806, 3.551], [10.664, 9.668, 13.299], [1.455, 2.886, 5.433], [8.213, 1.584, 5.292], [5.506, 1.913, 11.884], [8.297, 7.908, 0.863], [5.519, 14.231, 5.301], [1.084, 5.006, 3.416], [2.201, 0.181, 11.27], [11.228, 1.78, 13.146], [9.069, 6.789, 11.992], [11.443, 2.379, 7.005], [4.18, 5.133, 6.681], [1.895, 7.801, 5.37], [3.325, 10.815, 6.82], [3.423, 4.196, 12.226], [2.054, 7.461, 12.405], [13.242, 9.558, 4.435]], "S": [[2.468, 6.727, 3.506], [0.031, 4.619, 5.32], [7.369, 13.546, 1.899], [3.701, 12.933, 10.841], [5.23, 5.693, 4.787], [13.979, 5.434, 1.797], [14.048, 7.94, 5.735], [11.194, 13.25, 5.909], [9.82, 6.523, 1.735], [7.36, 7.518, 13.23], [6.92, 1.302, 10.286], [7.795, 7.995, 6.31], [2.666, 12.969, 6.809], [5.284, 0.481, 13.533], [5.614, 3.96, 12.681], [13.27, 8.978, 2.287], [11.021, 7.515, 12.8]], "Se": [[4.23, 12.911, 3.804], [8.928, 2.515, 7.306], [5.555, 10.484, 7.34], [1.851, 9.834, 8.416], [4.459, 14.038, 7.448], [7.231, 3.766, 1.584], [9.616, 10.88, 11.548], [13.983, 3.015, 11.014], [0.668, 14.007, 9.568], [12.841, 10.98, 8.392], [2.744, 6.885, 7.384], [8.855, 4.429, 12.111], [10.975, 9.556, 5.092], [6.171, 11.064, 13.268], [13.572, 0.819, 3.837], [7.761, 13.564, 5.799], [11.626, 12.542, 2.082], [11.748, 4.506, 8.315], [7.471, 10.568, 3.758], [9.365, 10.025, 0.906], [1.403, 0.354, 13.466], [2.761, 7.278, 0.302], [2.285, 2.975, 3.2], [6.122, 4.995, 8.055], [1.139, 11.95, 1.562], [0.215, 0.958, 5.998], [11.078, 3.704, 11.646], [2.278, 9.728, 11.821], [12.126, 8.862, 9.099], [13.942, 4.126, 8.89], [12.139, 14.162, 12.229], [3.383, 2.272, 10.644], [8.803, 4.807, 4.924], [3.338, 6.143, 10.895], [6.545, 7.399, 2.396], [3.169, 3.005, 7.037], [8.655, 7.454, 9.736], [1.705, 12.322, 13.714], [9.108, 1.136, 14.018], [2.793, 9.879, 4.681], [4.777, 10.834, 0.771], [12.58, 2.152, 0.701], [7.471, 13.587, 10.9], [3.62, 9.419, 9.938], [2.034, 3.56, 14.019], [12.873, 10.599, 13.379], [11.362, 0.734, 8.866], [14.245, 6.514, 12.597], [11.184, 3.967, 1.247], [9.053, 10.989, 8.002], [6.003, 2.076, 4.584], [0.062, 11.617, 4.7], [9.863, 1.37, 3.567]]}}, "structure_relaxed_by_dft": {"cubic_cell_side_angstrom": 14.363, "positions_angstrom": {"Ge": [[11.098, 11.217, 6.802], [12.569, 13.071, 4.168], [5.544, 13.078, 12.244], [13.141, 0.916, 10.347], [5.994, 11.939, 2.558], [5.858, 8.983, 5.29], [9.947, 9.48, 9.678], [9.254, 2.539, 1.556], [13.274, 11.034, 1.299], [0.99, 5.735, 0.101], [7.019, 5.91, 6.027], [8.064, 5.59, 2.761], [8.872, 12.758, 3.583], [10.66, 9.678, 13.345], [1.39, 2.862, 5.43], [8.212, 1.531, 5.299], [5.536, 1.913, 11.923], [8.284, 7.914, 0.828], [5.495, 14.202, 5.339], [1.011, 5.009, 3.407], [2.226, 0.212, 11.296], [11.323, 1.802, 13.212], [9.143, 6.787, 12.011], [11.518, 2.506, 6.977], [4.126, 5.12, 6.635], [1.833, 7.802, 5.349], [3.282, 10.832, 6.781], [3.435, 4.217, 12.287], [2.131, 7.473, 12.382], [13.212, 9.578, 4.403]], "S": [[2.435, 6.71, 3.496], [14.35, 4.626, 5.338], [7.397, 13.482, 1.902], [3.747, 12.979, 10.86], [5.18, 5.674, 4.736], [13.926, 5.491, 1.772], [13.986, 7.937, 5.704], [11.217, 13.307, 5.957], [9.802, 6.496, 1.67], [7.4, 7.604, 13.157], [6.883, 1.225, 10.285], [7.733, 7.971, 6.307], [2.592, 12.983, 6.773], [5.292, 0.486, 13.586], [5.628, 3.974, 12.725], [13.262, 9.002, 2.252], [11.081, 7.531, 12.851]], "Se": [[4.204, 12.908, 3.817], [8.975, 2.493, 7.284], [5.534, 10.537, 7.249], [1.856, 9.828, 8.433], [4.373, 14.027, 7.456], [7.227, 3.724, 1.559], [9.608, 10.868, 11.576], [14.031, 3.042, 11.002], [0.697, 14.017, 9.603], [12.871, 11.013, 8.361], [2.673, 6.867, 7.353], [8.937, 4.44, 12.189], [10.943, 9.625, 5.055], [6.209, 11.086, 13.347], [13.55, 0.828, 3.842], [7.73, 13.539, 5.873], [11.613, 12.598, 2.033], [11.74, 4.618, 8.352], [7.417, 10.502, 3.785], [9.378, 10.028, 0.963], [1.447, 0.376, 13.506], [2.761, 7.298, 0.294], [2.175, 2.959, 3.175], [6.068, 4.954, 8.011], [1.125, 11.953, 1.524], [0.205, 0.915, 6.007], [11.217, 3.758, 11.78], [2.569, 9.714, 11.848], [12.188, 8.899, 9.111], [13.952, 4.162, 8.862], [12.218, 14.197, 12.256], [3.425, 2.305, 10.688], [8.781, 4.759, 4.891], [3.454, 6.139, 10.915], [6.505, 7.361, 2.32], [3.164, 2.967, 6.96], [8.797, 7.402, 9.73], [1.635, 12.327, 13.657], [9.168, 1.133, 14.003], [2.732, 9.882, 4.654], [4.749, 10.847, 0.791], [12.601, 2.085, 0.845], [7.53, 13.591, 11.002], [3.708, 9.38, 9.848], [2.008, 3.588, 14.06], [12.847, 10.664, 13.369], [11.35, 0.858, 8.901], [14.296, 6.555, 12.527], [11.21, 3.914, 1.383], [9.071, 10.967, 8.013], [5.995, 2.049, 4.626], [0.03, 11.633, 4.663], [9.843, 1.262, 3.552]]}}, "run_times": ["melt and quench on a learned NEP in LAMMPS, and an anneal on PET-MAD-S 1.6, 6 runs (100 atoms): 736 to 859 s each on 4 vCPUs (AMD EPYC, Intel Xeon).", "r²SCAN+rVV10 relaxation in VASP, 6 runs (100 atoms): 489 to 2,686 s each on 16 vCPUs (AMD EPYC).", "r²SCAN response to a field in VASP, 4 runs (100 atoms): 1,074 to 2,662 s each on 16 vCPUs (AMD EPYC, Intel Xeon).", "r²SCAN+rVV10 force constants in VASP, 4 runs (100 atoms): 486 to 1,100 s each on 16 vCPUs (AMD EPYC, Intel Xeon).", "r²SCAN+rVV10 elastic constants in VASP, 6 runs (100 atoms): 920 to 1,510 s each on 16 vCPUs (AMD EPYC, Intel Xeon).", "HSE06 levels in VASP, 4 runs (100 atoms): 180 to 247 s each on 16 vCPUs (AMD EPYC).", "r²SCAN optical spectrum in VASP, 4 runs (100 atoms): 579 to 915 s each on 16 vCPUs (AMD EPYC, Intel Xeon)."]}